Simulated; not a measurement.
{"formula": "NaZnPSe4", "space_group": "I-4", "property": "effective masses", "method": {"name": "r²SCAN+rVV10 without spin–orbit coupling or phonons, as the bare bands' conductivity masses, averaged over each edge's carriers at 300 K", "program": "The DFT code and BoltzTraP2 26.3.1", "known_error": "In our tests against HSE06 with spin–orbit coupling, r²SCAN's mean masses were 8% off for the electrons of 12 semiconductors and 13% off for the holes of nine, which were mostly too light."}, "notes": ["A carrier's mass is the harmonic mean over directions.", "The distance to the next band is the least at one k-point, among the states within 0.1 eV of the edge.", "Coordinates of k are in the reciprocal axes of the conventional cell.", "The remaining notes are on the crystal's structure and ground state.", "The gap in r²SCAN+rVV10 is typically 20 to 30% too narrow, by our tests."], "values": {"electron_mass_mₑ": 1.9, "electron_masses_by_direction_mₑ": {"in the ab plane": 2.5, "along c": 1.3}, "electron_density_of_states_mass_mₑ": 2.2, "effective_density_of_conduction_states_at_300_K_per_cm3": 8.4e+19, "conduction_bottom_at": "zone-boundary point k = (0, 0, 1)", "distance_to_the_next_conduction_band_eV": 1.3, "hole_mass_mₑ": 2.5, "hole_masses_by_direction_mₑ": {"in the ab plane": 1.8, "along c": 8.7}, "hole_density_of_states_mass_mₑ": 10, "effective_density_of_valence_states_at_300_K_per_cm3": 8.2e+20, "valence_top_at": "zone-boundary point k = (0.5, 0.5, 0)", "distance_to_the_next_valence_band_eV": 0.17}, "structure": {"cell": {"a": 6.505, "c": 8.923}, "sites": [["Na", "2a", 0, 0, 0], ["Zn", "2b", 0, 0, 0.5], ["P", "2c", 0, 0.5, 0.25], ["Se", "8g", 0.1897, 0.2623, 0.363]], "relaxed_in": "r²SCAN+rVV10", "starting_structure": "a calculated one, made by putting other elements into a structure from the Materials Project or the Crystallography Open Database and relaxing it with the learned potential PET-OMat"}, "ground_state": {"method": "r²SCAN+rVV10", "program": "dft", "energy_above_hull_meV_per_atom": 55, "magnetic_order": "none"}, "run_times": {"this_property": ["r²SCAN+rVV10 single point with band energies, 2 runs (7 atoms, 4×4×4 k-mesh): 10 s (bands at 1 k-point) and 19 s (bands at 52 k-points) on 4 vCPUs (Intel Xeon).", "r²SCAN+rVV10 single point with band energies, 4 runs (7 atoms, 4×4×4 k-mesh): from 12 s (bands at 290 k-points) to 21 s (bands at 320 k-points) on 16 vCPUs (Intel Xeon), summing to 60 s.", "BoltzTraP2, band interpolation and Boltzmann transport (7 atoms, 4 bands, 563 irreducible k-points): 10 s on 4 vCPUs (Intel Xeon).", "Together these used 19 vCPU-minutes."]}}